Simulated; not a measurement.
{"formula": "Mg2Te2O7", "space_group": "Cm", "property": "point defect", "of": {"defect": "interstitial H"}, "method": {"name": "HSE06 supercell at one k-point, with the atoms held where r²SCAN left them after a search in PBEsol, and corrected for its size", "program": "VASP 6.6.1, with our DFT code for the band gap and the permittivities, and pydefect 0.10.1 for the correction"}, "notes": ["Charges from +1 to −1 were calculated, in a supercell of 66 atoms whose images lie 9.7 Å apart. There, at one mean-value k-point, away from Γ, VASP relaxed twelve defect structures with PBEsol, and then, with r²SCAN, the best at each charge that the defect held. A relaxation stops, often at its first step in the second functional, once it is predicted to gain under 4 meV more in the first or 8 meV in the second, and that gain is counted. One that runs out of steps may have up to 50 meV left. The size correction (after Kumagai and Oba) uses a static permittivity of 6.9 to 15.8 by axis.", "VASP then ran HSE06 on four of the defect's structures and on the perfect cell, with the atoms held. Those are the states that were stable in r²SCAN or might become so, and the hybrid hasn't tested any other charge. The valence-band top is the perfect cell's highest level, moved by r²SCAN's step from its k-point to the true top, and the gap of 4.5 eV is HSE06's by our DFT code. These values leave out spin–orbit coupling, which hardly changes the ground state's gap.", "Only its likeliest places were calculated, so a lower one may have been missed. Only the nearest neighbours are listed, so longer bonds may be left out.", "The remaining notes are on the crystal's structure and ground state.", "The gap in r²SCAN is typically 20 to 30% too narrow, by our tests."], "caution": "Some of these results are doubtful; see the notes after them.", "structure": {"cell": {"a": 6.773, "b": 8.132, "c": 5.298, "beta": 96.07}, "sites": [["Mg", "4b", 0, 0.1984, 0], ["Te", "2a", 0.2654, 0, 0.567], ["Te", "2a", 0.7218, 0, 0.371], ["O", "2a", 0.0524, 0, 0.3054], ["O", "2a", 0.0801, 0, 0.8094], ["O", "2a", 0.4293, 0, 0.2801], ["O", "4b", 0.2349, 0.3285, 0.1356], ["O", "4b", 0.386, 0.1922, 0.6793]], "relaxed_in": "r²SCAN", "starting_structure": "a calculated one from the Alexandria database"}, "values": {"host_band_gap_eV": 4.49, "stable_charges": [1, -1], "transition_levels": [{"charges": "+1/-1", "above_valence_band_eV": 3.06, "below_conduction_band_eV": 1.43}]}, "ground_state": {"method": "r²SCAN", "program": "our DFT code", "energy_above_hull_meV_per_atom": 59, "magnetic_order": "none"}, "notes_on_the_results": {"notes": ["As the Fermi level rises through the gap, the defect's charge goes from +1 to −1. (+1/−1) lies 3.06 eV above the valence-band top and 1.43 eV below the conduction-band bottom. It takes more than one electron at once (negative U), and there the charge 0 lies 0.40 eV higher.", "Counting from the valence-band top, the study from r²SCAN's energies, in the same gap, has (+1/0) at 2.89 eV; (0/−1) unsettled at 3.28 eV. That study's energy at a charge of 0 isn't plain r²SCAN's, whose self-interaction tends to spread a carrier. The trapped electron's energy is taken from its orbital, as calculated in the same structure without that carrier. Not all of that study's levels are settled.", "At a charge of +1, it has 1 O at 1.06 Å. At a charge of −1, it has 1 O at 1.02 Å, and 2 O atoms have moved 0.8 to 0.9 Å towards it.", "With self-interaction taken out, the study in r²SCAN traps an electron 1.60 eV from the conduction-band bottom, at a charge of 0. Methods can differ by half an eV or more on such a carrier, even on one structure.", "In r²SCAN the lowest state at a charge of −1 came from the proton's own structure, and lies 0.17 eV below the best from the other starting structures. From +1 to that state the H stays bonded to O, and one Te–O bond lengthens from 1.89 to 2.42 Å.", "HSE06 often makes so wide a gap too narrow, by a few tenths of an eV or, in the widest, by over 2 eV, so levels may lie further from one edge or both than is given, and one just inside the true gap may be missed."], "on_the_method": {"known_error": "This sort of defect wasn't checked systematically, but donors' levels deeper than 0.1 eV were 0.3 eV from measured ones on average, and anion vacancies' 0.5 eV."}}, "run_times": {"this_property": ["Our DFT code, r²SCAN single point (11 atoms, 75 k-points): 12 s on 4 vCPUs (Intel Xeon).", "Our DFT code, HSE06 single point with band energies (11 atoms, 42 k-points, bands at 1 k-point): 25 s on 16 vCPUs (AMD EPYC).", "Our DFT code, r²SCAN single point with band energies (11 atoms, 144 k-points, bands at 4 k-points): 15 s on 4 vCPUs (Intel Xeon).", "Our DFT code, r²SCAN DFPT Γ-point phonons, permittivity and Born charges with their ground state (11 atoms, 75 k-points, further k-points of its own for the field's response): 18 s on 16 vCPUs (AMD EPYC).", "pydefect, finite-size charge corrections, 22 runs: 2 to 3 s each on 4 vCPUs, summing to 47 s.", "Its runs, timed or not, include those on the perfect crystal, and the semilocal search for the defect's structures."]}}